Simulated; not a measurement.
{"formula": "Rh5ZnAl4", "space_group": "P4/mmm", "property": "electric field gradients and quadrupole couplings", "method": {"name": "r²SCAN", "program": "dft", "known_error": "In our tests on 74 crystals, 83 quadrupole couplings of various elements lay typically 10% from the measured ones, and within 25% four times in five, though small ones can be far off."}, "notes": ["The gradients are for atoms at rest. Vzz is the tensor's principal value of largest size. A coupling is the size of eQVzz/h, for the isotope's tabulated quadrupole moment Q (Stone, IAEA, INDC(NDS)-0833, 2021). A site's number counts its element's sites in the structure's order."], "caution": "Some of these results are doubtful; see the notes after them.", "structure": {"cell": {"a": 2.975, "c": 14.914}, "sites": [["Rh", "1a", 0, 0, 0], ["Rh", "2g", 0, 0, 0.1988], ["Rh", "2g", 0, 0, 0.3968], ["Zn", "1d", 0.5, 0.5, 0.5], ["Al", "2h", 0.5, 0.5, 0.1007], ["Al", "2h", 0.5, 0.5, 0.3026]], "relaxed_in": "r²SCAN", "starting_structure": "a calculated one from the Open Quantum Materials Database"}, "values": {"sites": {"Rh1": {"Vzz_1e21_V_per_m2": -1.27, "asymmetry": 0.0}, "Rh2": {"Vzz_1e21_V_per_m2": -0.89, "asymmetry": 0.0}, "Rh3": {"Vzz_1e21_V_per_m2": 1.68, "asymmetry": 0.0}, "Zn": {"Vzz_1e21_V_per_m2": null}, "Al1": {"Vzz_1e21_V_per_m2": 0.03}, "Al2": {"Vzz_1e21_V_per_m2": 0.04}}}, "ground_state": {"method": "r²SCAN", "program": "dft", "energy_above_hull_meV_per_atom": 4, "magnetic_order": "none"}, "notes_on_the_results": {"notes": ["In 10²¹ V/m², Vzz comes out as +0.1 (asymmetry 0.00) at Zn. That isn't given as a value, since it changes much with the k-points.", "At Al2, a coarser mesh of k-points changes the gradient by 24%.", "By Löwdin's projections, Al1's p orbital along the axis of Vzz holds 0.72 electrons, and the two across it 0.72 each on average; Al2's p orbital along the axis of Vzz holds 0.78 electrons, and the two across it 0.73 each on average. These counts move charge from anions to cations, so they compare only between sites with like neighbours, and to about 0.03 electron. In our tests an imbalance of under 0.2 electron followed the gradient poorly.", "At Rh1, Rh2 and Rh3, a coarser mesh of k-points may change the gradient by up to a quarter, or by 0.04 × 10²¹ V/m² where it is small.", "At Al1 the asymmetry comes out as 0.00, with Vzz along c, and 27Al's coupling and highest NQR line as 0.106 and 0.032 MHz. Only Vzz is given as a value, and it shows only that the gradient is near zero, since in a metal so small a one may be mostly the k-mesh's noise.", "At Al2 the asymmetry comes out as 0.00, with Vzz along c, and 27Al's coupling and highest NQR line as 0.141 and 0.042 MHz. Only Vzz is given as a value, and it shows only that the gradient is near zero, since in a metal so small a one may be mostly the k-mesh's noise."]}, "run_times": {"this_property": ["r²SCAN single point with electric field gradients (10 atoms, 3,136 k-points): 18 s on 16 vCPUs (AMD EPYC).", "r²SCAN single point with electric field gradients (10 atoms, 1,350 k-points): 32 s on 4 vCPUs (AMD EPYC).", "r²SCAN single point (10 atoms, 676 k-points): 23 s on 4 vCPUs (AMD EPYC).", "Together these used 8.5 vCPU-minutes."]}}